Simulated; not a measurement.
{"formula": "MgZrPt4Zn2", "space_group": "P4/mmm", "property": "plasma frequency and Fermi velocity", "method": {"name": "r²SCAN", "program": "The DFT code and BoltzTraP2 26.3.1", "known_error": "In our tests on 28 metals, its plasma frequencies missed the measured ones by 13% in the median and were mostly too high, most of all in the magnets Fe and FeSn, at 1.7 and 2.6 times the measured."}, "notes": ["BoltzTraP2 interpolated the bands from 384 irreducible k-points. The sums over the Fermi surface are at 300 K, without spin–orbit coupling. The plasma frequency is Drude's, unscreened. All electrons are taken to have one mean free path λ, which isn't calculated. Correlations that make electrons heavier are left out."], "values": {"plasma_frequency_eV": 5.53, "rms_fermi_velocity_1e5_m_per_s": 8.07, "resistivity_times_mean_free_path_1e-16_ohm_m2": 13.3, "lowest_plasma_frequency_eV": 2.65, "highest_plasma_frequency_eV": 6.51, "resistivity_times_mean_free_path_along_best_axis_1e-16_ohm_m2": 9.87, "resistivity_times_mean_free_path_along_worst_axis_1e-16_ohm_m2": 45.4}, "structure": {"cell": {"a": 4.651, "c": 5.804}, "sites": [["Mg", "1a", 0, 0, 0], ["Zr", "1d", 0.5, 0.5, 0.5], ["Pt", "4i", 0, 0.5, 0.2428], ["Zn", "1b", 0, 0, 0.5], ["Zn", "1c", 0.5, 0.5, 0]], "relaxed_in": "r²SCAN", "starting_structure": "a calculated one from the Open Quantum Materials Database"}, "ground_state": {"method": "r²SCAN", "program": "dft", "energy_above_hull_meV_per_atom": 38, "magnetic_order": "none"}, "notes_on_the_results": {"notes": ["The plasma frequency is 6.51 eV in the ab plane and 2.65 along c, with a root mean square of 5.53. On their own k-mesh, these sums have 0.28 states per eV and atom at the Fermi level.", "The resistivity times λ is 9.87 × 10⁻¹⁶ Ω m² in the ab plane and 45.4 along c, with a harmonic mean of 13.3."]}, "run_times": {"this_property": ["r²SCAN single point with band energies, 2 runs (8 atoms, 360 k-points): 11 s (bands at 70 k-points) and 14 s (bands at 164 k-points) on 4 vCPUs (AMD EPYC).", "r²SCAN single point with band energies, 3 runs (8 atoms, 360 k-points): from 10 s (bands at 384 k-points) to 13 s (bands at 320 k-points) on 16 vCPUs (AMD EPYC), summing to 35 s.", "BoltzTraP2, band interpolation and Boltzmann transport, 3 runs (8 atoms, 5 bands): from 9 s (70 irreducible k-points) to 11 s (384 irreducible k-points) on 4 vCPUs (AMD EPYC), summing to 31 s.", "Together these used 13 vCPU-minutes."]}}